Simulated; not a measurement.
{"formula": "MnCoAl12", "space_group": "Amm2", "property": "surface energy and work function", "of": {"face": "(0 1 0)", "termination": "4 Al, with MnCoAl4 at 1.33 Å beneath it as cut"}, "method": {"name": "r²SCAN on a slab", "program": "dft", "known_error": "In our r²SCAN tests on four faces of Fe and Ni, work functions were 0.25 to 1.0 eV too low, and Fe's mean surface energy matched measurement; other magnets' are untested."}, "notes": ["The slab was started in the crystal's magnetic order, and no other was tried at the face.", "The surface stress is rough: in our test on one face of a metal, it went from 0.8 to 1.9 N/m with the mesh and the thickness.", "The moments are sizes, for each element's outermost atoms, however deep those lie. Each is within a sphere whose radius is about 0.4 of its atom's shortest bond, so a change in that bond at the face changes the value by that alone.", "The cut breaks 42.8 Al–Al (2.70 to 2.87 Å), 3.6 Co–Al (2.60 Å) and 3.6 Mn–Al (2.61 Å) bonds per nm², for the two new faces together.", "The slab is bare and stoichiometric. A learned potential (PET-OMat) chose its cut and starting positions, from which r²SCAN relaxed it. A reconstruction may have been missed, and no other thickness was tried.", "The remaining notes are on the crystal's structure and ground state.", "r²SCAN puts the magnetic metals Cr, Fe and Co too low in energy beside many of their compounds, so one that has been made can seem unstable, most of all where that element is among its competing phases.", "r²SCAN can give a metal moments that are too large, or that the real one lacks, and can choose the wrong order."], "values": {"surface_energy_J_per_m2": 1.23, "work_function_eV": 4.06, "tensile_surface_stress_averaged_over_directions_N_per_m": 1.4, "outer_atoms_move_out_from_slab_middle_A": {"Al": {"least": -0.17, "greatest": -0.01}}, "moment_within_spheres_of_topmost_atoms_μB": {"Mn": 2.25}, "their_moment_within_spheres_in_the_crystal_μB": {"Mn": 1.22}}, "structure": {"cell": {"a": 8.694, "b": 7.412, "c": 6.443}, "sites": [["Mn", "2a", 0, 0, 0], ["Co", "2b", 0.5, 0, 0.0728], ["Al", "4c", 0.1512, 0, 0.6813], ["Al", "4c", 0.3476, 0, 0.3867], ["Al", "4d", 0, 0.1811, 0.3291], ["Al", "4e", 0.5, 0.1824, 0.7432], ["Al", "8f", 0.252, 0.1772, 0.0322]], "relaxed_in": "r²SCAN", "starting_structure": "a guess, made by putting other elements into another crystal's structure, and relaxing or resizing it with learned potentials", "slab": {"atoms": 84, "thickness_A": 11.1, "surface_cell": {"a": 6.44, "b": 17.39, "gamma": 90.0}}}, "ground_state": {"method": "r²SCAN", "program": "dft", "energy_above_hull_meV_per_atom": 27, "magnetic_order": "antiferromagnetic"}, "run_times": {"this_property": ["The learned potential PET-OMat, first guess at the structure, which DFT may not use (28 atoms): 9 s on 4 vCPUs (AMD EPYC).", "The learned potential PET-OMat, screening and relaxations of candidate slabs, 5 runs: from 41 s (at most 96 atoms, 1 face) to 3.0 min (at most 200 atoms, 6 faces) on 16 vCPUs (AMD EPYC), summing to 8.6 min.", "r²SCAN relaxation in a fixed cell, 5 runs (spin-polarised, cell with vacuum): from 1.9 min (56 atoms, 30 k-points, 5 steps) to 3.1 min (84 atoms, 16 k-points, 6 steps) on 16 vCPUs (AMD EPYC), summing to 13 min.", "r²SCAN single point, 8 runs (spin-polarised): from 2.0 min (28 atoms, 504 k-points) to 4.7 min (84 atoms, 36 k-points, cell with vacuum) on 16 vCPUs (AMD EPYC), summing to 26 min.", "Together these used 13 vCPU-hours.", "These runs were for 5 cuts of its faces together."]}}